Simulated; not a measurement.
{"formula": "ScMn2", "space_group": "P6_3/mmc", "property": "cell", "units": {"volume": "Å³ per atom", "a": "Å", "c": "Å"}, "notes": ["A calculated cell leaves out zero-point and thermal expansion, unless its method names them.", "The starting structure is a calculated one from the Materials Project, with 12 atoms in the primitive cell.", "Each ground state has the lowest of a few collinear magnetic orders, which needn't be the real crystal's.", "A method without structure_from relaxed the crystal itself. Its time sums all of its runs on this crystal, with any search of magnetic orders. A method with structure_from starts from that ground state, whose runs its time leaves out, and so does one with relaxed_again_from, which then relaxes the crystal by its own method. Runs on elements and free atoms, which many crystals share, are mostly left out too. Machines differ, so like runs' times can differ severalfold. K-points are counted before symmetry."], "calculated": {"learned potentials": [{"method": "MACE-MPA-0 (a learned potential that was trained on PBE), at its own relaxed structure and not DFT's", "program": "UPET 0.3.1; MACE 0.3.16; ASE 3.30", "calculation": "a look by learned potentials", "values": {"volume": 14.13}, "vCPU_hours": 0.49, "longest_run": "The learned potentials MACE-MPA-0, PET-MAD, PET-OMat and PET-OMATPES, relaxation in each (32 atoms): 66 s on 4 vCPUs (Intel Xeon)", "time_is_shared_with": ["PET-OMATPES", "PET-OMat"]}, {"method": "PET-OMat (a learned potential that was trained on PBE), at its own relaxed structure and not DFT's", "program": "UPET 0.3.1; MACE 0.3.16; ASE 3.30", "calculation": "a look by learned potentials", "values": {"volume": 14.04}, "vCPU_hours": 0.49, "longest_run": "The learned potentials MACE-MPA-0, PET-MAD, PET-OMat and PET-OMATPES, relaxation in each (32 atoms): 66 s on 4 vCPUs (Intel Xeon)", "time_is_shared_with": ["PET-OMATPES", "MACE-MPA-0"]}, {"method": "PET-OMATPES (a learned potential that was trained on r²SCAN), at its own relaxed structure and not DFT's", "program": "UPET 0.3.1; MACE 0.3.16; ASE 3.30", "calculation": "a look by learned potentials", "values": {"volume": 16.77}, "vCPU_hours": 0.49, "longest_run": "The learned potentials MACE-MPA-0, PET-MAD, PET-OMat and PET-OMATPES, relaxation in each (32 atoms): 66 s on 4 vCPUs (Intel Xeon)", "time_is_shared_with": ["PET-OMat", "MACE-MPA-0"]}], "the local density approximation": [{"method": "LDA", "program": "our DFT code", "values": {"volume": 12.92, "a": 4.774, "c": 7.853}, "magnetic_order": "none", "vCPU_hours": 2.9, "longest_run": "Our DFT code, LDA single point (24 atoms, 120 k-points, spin-polarised, light settings): 3.0 min on 16 vCPUs (AMD EPYC)"}], "GGAs": [{"method": "AM05", "program": "VASP 6.6.1", "values": {"volume": 13.34, "a": 4.827, "c": 7.932}, "magnetic_order": "none"}, {"method": "BLYP", "program": "our DFT code", "values": {"volume": 14.45, "a": 4.918, "c": 8.275}, "magnetic_order": "antiferromagnetic", "vCPU_hours": 12, "longest_run": "Our DFT code, BLYP single point (24 atoms, 120 k-points, spin-polarised, light settings): 3.7 min on 16 vCPUs (AMD EPYC)"}, {"method": "PBE", "program": "VASP 6.6.1", "values": {"volume": 14.01, "a": 4.875, "c": 8.171}, "magnetic_order": "antiferromagnetic"}, {"method": "PBE", "program": "our DFT code", "values": {"volume": 14.01, "a": 4.875, "c": 8.168}, "magnetic_order": "antiferromagnetic", "vCPU_hours": 7.7, "longest_run": "Our DFT code, PBE single point (24 atoms, 120 k-points, spin-polarised, light settings): 7.6 min on 16 vCPUs (Intel Xeon)"}, {"method": "PBEsol", "program": "our DFT code", "values": {"volume": 13.38, "a": 4.821, "c": 7.978}, "magnetic_order": "antiferromagnetic, undecided", "vCPU_hours": 3.8, "longest_run": "Our DFT code, PBEsol single point (24 atoms, 120 k-points, spin-polarised, light settings): 2.0 min on 16 vCPUs (AMD EPYC)"}, {"method": "PBEsol", "program": "VASP 6.6.1", "values": {"volume": 13.37, "a": 4.827, "c": 7.949}, "magnetic_order": "antiferromagnetic, undecided"}, {"method": "revPBE", "program": "our DFT code", "values": {"volume": 14.95}, "magnetic_order": "ferrimagnetic", "vCPU_hours": 19, "longest_run": "Our DFT code, revPBE single point (12 atoms, 245 k-points, spin-polarised, light settings): 5.0 min on 16 vCPUs (AMD EPYC)"}, {"method": "RPBE", "program": "our DFT code", "values": {"volume": 15.29}, "magnetic_order": "ferrimagnetic", "vCPU_hours": 20, "longest_run": "Our DFT code, RPBE single point (12 atoms, 245 k-points, spin-polarised, light settings): 9.9 min on 4 vCPUs (Intel Xeon)"}], "GGAs with dispersion forces": [{"method": "BEEF-vdW", "program": "VASP 6.6.1", "values": {"volume": 14.86}, "magnetic_order": "ferrimagnetic"}, {"method": "optB86b-vdW", "program": "VASP 6.6.1", "values": {"volume": 13.61, "a": 4.841, "c": 8.045}, "magnetic_order": "antiferromagnetic"}, {"method": "optB88-vdW", "program": "VASP 6.6.1", "values": {"volume": 13.79, "a": 4.85, "c": 8.122}, "magnetic_order": "antiferromagnetic"}, {"method": "PBE+D3", "program": "our DFT code", "values": {"volume": 13.57, "a": 4.83, "c": 8.058}, "magnetic_order": "antiferromagnetic", "vCPU_hours": 5.1, "longest_run": "Our DFT code, PBE+D3 single point (24 atoms, 120 k-points, spin-polarised, light settings): 2.7 min on 16 vCPUs (AMD EPYC)"}, {"method": "rev-vdW-DF2", "program": "VASP 6.6.1", "values": {"volume": 13.64, "a": 4.839, "c": 8.071}, "magnetic_order": "antiferromagnetic"}, {"method": "revPBE+D3", "program": "our DFT code", "values": {"volume": 13.47, "a": 4.82, "c": 8.036}, "magnetic_order": "antiferromagnetic", "vCPU_hours": 4.6, "longest_run": "Our DFT code, revPBE+D3 single point (24 atoms, 120 k-points, spin-polarised, light settings): 2.0 min on 16 vCPUs (AMD EPYC)"}, {"method": "rVV10", "program": "VASP 6.6.1", "values": {"volume": 14.09, "a": 4.894, "c": 8.153}, "magnetic_order": "antiferromagnetic"}, {"method": "vdW-DF-cx", "program": "VASP 6.6.1", "values": {"volume": 13.44, "a": 4.825, "c": 8.001}, "magnetic_order": "antiferromagnetic"}, {"method": "vdW-DF2", "program": "VASP 6.6.1", "values": {"volume": 14.69, "a": 4.946, "c": 8.321}, "magnetic_order": "antiferromagnetic"}, {"method": "vdW-DF3-opt2", "program": "VASP 6.6.1", "values": {"volume": 13.57, "a": 4.84, "c": 8.024}, "magnetic_order": "antiferromagnetic"}], "meta-GGAs": [{"method": "LAK", "program": "VASP 6.6.1", "values": {"volume": 18.8, "a": 5.453, "c": 8.76}, "magnetic_order": "antiferromagnetic"}, {"method": "MS2", "program": "VASP 6.6.1", "notes": ["In our tests on magnetic metals, MS2's runs in VASP on one structure settled in states up to 0.17 eV per atom apart."], "values": {"volume": 15.29}, "magnetic_order": "ferrimagnetic"}, {"method": "revTPSS", "program": "VASP 6.6.1", "values": {"volume": 13.64, "a": 4.833, "c": 8.092}, "magnetic_order": "antiferromagnetic"}, {"method": "r²SCAN", "program": "our DFT code", "values": {"volume": 16.73}, "magnetic_order": "ferrimagnetic", "vCPU_hours": 7.4, "longest_run": "Our DFT code, r²SCAN single point (12 atoms, 75 k-points, spin-polarised): 3.2 min on 4 vCPUs (AMD EPYC)"}, {"method": "r²SCAN", "program": "VASP 6.6.1", "values": {"volume": 17.3}, "magnetic_order": "antiferromagnetic"}, {"method": "r²SCAN+D3", "program": "our DFT code", "values": {"volume": 16.35}, "magnetic_order": "ferrimagnetic", "vCPU_hours": 6.5, "longest_run": "Our DFT code, r²SCAN+D3 single point (12 atoms, 75 k-points, spin-polarised): 2.3 min on 4 vCPUs (AMD EPYC)"}, {"method": "r²SCAN+D4", "program": "our DFT code", "values": {"volume": 16.51}, "magnetic_order": "ferrimagnetic", "vCPU_hours": 6.5, "longest_run": "Our DFT code, r²SCAN+D4 single point (12 atoms, 75 k-points, spin-polarised): 2.1 min on 4 vCPUs (AMD EPYC)"}, {"method": "r²SCAN+rVV10", "program": "our DFT code", "values": {"volume": 16.46}, "magnetic_order": "ferrimagnetic", "vCPU_hours": 7.7, "longest_run": "Our DFT code, r²SCAN+rVV10 single point (12 atoms, 75 k-points, spin-polarised): 2.5 min on 4 vCPUs (AMD EPYC)"}, {"method": "SCAN", "program": "VASP 6.6.1", "values": {"volume": 16.26}, "magnetic_order": "ferrimagnetic"}], "hybrid functionals": [{"method": "B3LYP", "program": "our DFT code", "values": {"volume": 18.67}, "magnetic_order": "ferrimagnetic", "vCPU_hours": 16, "longest_run": "Our DFT code, B3LYP relaxation (12 atoms, 75 k-points, spin-polarised, 5 steps): 18 min on 16 vCPUs (AMD EPYC)"}, {"method": "HSE06", "program": "our DFT code", "values": {"volume": 19.33}, "magnetic_order": "ferrimagnetic", "vCPU_hours": 12, "longest_run": "Our DFT code, HSE06 relaxation (12 atoms, 75 k-points, spin-polarised, 5 steps): 8.6 min on 16 vCPUs (AMD EPYC)"}, {"method": "HSE06+D3", "program": "our DFT code", "values": {"volume": 18.18}, "magnetic_order": "ferrimagnetic", "vCPU_hours": 11, "longest_run": "Our DFT code, HSE06+D3 relaxation (12 atoms, 75 k-points, spin-polarised, 5 steps): 7.8 min on 16 vCPUs (AMD EPYC)"}, {"method": "HSEsol", "program": "our DFT code", "values": {"volume": 18.4}, "magnetic_order": "ferrimagnetic", "vCPU_hours": 15, "longest_run": "Our DFT code, HSEsol relaxation (12 atoms, 75 k-points, spin-polarised, 5 steps): 24 min on 16 vCPUs (Intel Xeon)"}, {"method": "PBE0", "program": "our DFT code", "values": {"volume": 19.24}, "magnetic_order": "ferrimagnetic", "vCPU_hours": 13, "longest_run": "Our DFT code, PBE0 relaxation (12 atoms, 75 k-points, spin-polarised, 5 steps): 12 min on 16 vCPUs (AMD EPYC)"}, {"method": "r²SCAN0", "program": "our DFT code", "values": {"volume": 20.17}, "magnetic_order": "ferrimagnetic", "vCPU_hours": 18, "longest_run": "Our DFT code, r²SCAN0 relaxation (12 atoms, 75 k-points, spin-polarised, 7 steps): 20 min on 16 vCPUs (AMD EPYC)"}, {"method": "r²SCANh", "program": "our DFT code", "values": {"volume": 18.46}, "magnetic_order": "ferrimagnetic", "vCPU_hours": 12, "longest_run": "Our DFT code, r²SCANh relaxation (12 atoms, 75 k-points, spin-polarised, 6 steps): 11 min on 16 vCPUs (AMD EPYC)"}]}, "without_a_value": [{"methods": ["r²SCAN in ABINIT"], "why": "It gave no result. The electrons did not reach self-consistency."}, {"methods": ["PBE+U in our DFT code"], "why": "Our set-up doesn't run it: PBE+U's Hubbard U and elements' energies were fitted to oxides, and don't hold in an alloy."}, {"methods": ["r²SCAN-L in VASP"], "why": "Our set-up doesn't run it."}, {"methods": ["OFR2 in VASP"], "why": "Our set-up doesn't run it."}], "notes_on_the_results": {"notes_on_several_methods": [{"methods": ["revPBE", "RPBE", "BEEF-vdW", "MS2", "r²SCAN", "r²SCAN+D3", "r²SCAN+D4", "r²SCAN+rVV10", "SCAN", "B3LYP", "HSE06", "HSE06+D3", "HSEsol", "PBE0", "r²SCAN0", "r²SCANh"], "note": "Its relaxed structure has space group Cmcm."}]}}